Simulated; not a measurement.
{"material": "amorphous Si₂₁Te₄₉Se₃₀", "nominal_atomic_percent": {"Se": 30.0, "Si": 21.0, "Te": 49.0}, "how_its_cells_were_made": "A learned potential (a NEP) cooled 6 melts of about 100 atoms (starting temperature 1200 K) at 0.7 K/ps, under 0.3 GPa, and another, PET-MAD, annealed them. VASP, in r²SCAN+rVV10 without spin, then relaxed each glass's atoms and volume at 0 K. The melts were cooled under a load, which was chosen to bring six trial glasses near their measured densities. So fast a quench leaves more disorder than a real glass has, and the composition may really crystallise or unmix.", "cell": "Number 3 of 6. One cell's values scatter about the glass's.", "atoms_in_the_cell": {"Se": 30, "Si": 21, "Te": 49}, "structure": {"method": "A learned potential's quench, last relaxed in r²SCAN+rVV10 by our DFT code.", "cubic_cell_side_angstrom": 15.059, "positions_angstrom": {"Se": [[0.02, 6.09, 13.9], [3.26, 4.16, 14.36], [5.46, 13.01, 5.18], [4.97, 1.9, 4.56], [5.38, 5.05, 2.94], [3.03, 1.95, 11.25], [8.68, 6.44, 3.77], [9.64, 10.0, 2.93], [7.53, 3.89, 6.05], [6.37, 9.21, 4.59], [1.23, 12.61, 13.45], [2.71, 14.22, 3.25], [3.07, 7.75, 13.96], [13.08, 11.4, 8.02], [2.98, 0.76, 0.03], [8.21, 5.31, 0.28], [14.62, 14.7, 1.46], [1.41, 11.79, 9.57], [6.93, 7.47, 8.01], [4.02, 13.82, 11.75], [3.07, 14.74, 7.11], [2.63, 5.78, 10.96], [10.06, 6.09, 9.14], [6.15, 8.0, 0.99], [13.22, 12.6, 11.53], [2.14, 3.44, 8.09], [0.06, 9.29, 12.16], [6.61, 0.72, 7.81], [0.91, 3.15, 2.23], [14.99, 0.89, 5.09]], "Si": [[9.12, 8.03, 8.39], [7.65, 7.32, 14.39], [6.61, 3.41, 3.98], [8.57, 8.61, 4.39], [14.44, 11.34, 13.01], [3.19, 13.3, 5.29], [14.34, 12.63, 9.54], [2.19, 5.81, 13.22], [12.33, 13.48, 7.38], [5.24, 14.07, 7.19], [0.87, 1.41, 0.74], [0.83, 8.25, 14.1], [2.39, 2.25, 13.42], [6.39, 9.41, 6.87], [14.26, 2.48, 3.62], [5.81, 2.48, 6.58], [7.11, 6.23, 2.07], [2.45, 12.13, 11.59], [5.13, 12.11, 12.86], [0.46, 14.33, 3.55], [1.83, 3.71, 10.34]], "Te": [[8.33, 2.48, 2.42], [9.35, 9.9, 10.12], [11.46, 2.48, 8.03], [3.15, 7.41, 6.98], [11.65, 7.75, 13.94], [12.43, 7.02, 9.37], [9.45, 14.94, 5.62], [10.88, 14.55, 13.82], [1.84, 11.2, 5.65], [6.69, 4.21, 12.26], [13.69, 4.19, 8.05], [7.87, 13.89, 1.99], [0.65, 7.57, 7.96], [6.79, 1.17, 13.71], [10.17, 9.01, 6.32], [7.93, 11.35, 7.43], [14.31, 8.28, 5.61], [12.2, 1.65, 2.37], [9.63, 1.88, 14.15], [11.74, 6.23, 1.51], [10.42, 13.35, 1.25], [14.4, 3.69, 10.78], [12.05, 3.85, 14.66], [6.77, 7.06, 12.06], [10.66, 2.47, 10.69], [14.62, 12.06, 4.15], [4.38, 11.98, 0.24], [14.07, 14.91, 8.55], [4.08, 10.01, 7.69], [5.93, 12.48, 9.03], [4.05, 10.2, 11.61], [11.92, 8.74, 2.83], [12.87, 11.11, 14.88], [11.82, 9.16, 11.12], [7.98, 3.27, 10.08], [2.46, 8.37, 2.61], [4.57, 4.25, 7.85], [0.43, 9.65, 1.11], [7.63, 12.44, 12.69], [9.35, 9.21, 14.42], [10.03, 14.21, 8.23], [7.35, 14.89, 11.43], [6.81, 11.38, 1.33], [10.76, 3.67, 3.67], [11.03, 5.32, 12.59], [0.61, 6.74, 3.78], [14.95, 1.99, 13.56], [11.82, 13.5, 4.9], [13.43, 4.46, 4.86]]}}, "density": {"method": "The volume that VASP's r²SCAN+rVV10 gave after the learned potential's quench.", "known_error": "It was about 4% under the measured density in 32 chalcogenide glasses and films.", "g_per_cm3": 4.48}, "thermal_conductivity": {"method": "Calculated by the harmonic theory of Allen and Feldman, in r²SCAN+rVV10 without spin, by our plane-wave PAW DFT code. That relaxed the cell's atoms again at its volume, to 0.003 eV/Å, and found its force constants by perturbation theory, at 300 eV and Γ. They were interpolated to 4×4×4 wavevectors. The long-ranged forces of the Born charges are left out in this cell, where the filled and empty levels at that k-point, which may be a defect's, lie within 0.5 eV, and the levels there are smeared by 0.05 eV. A mode's diffusivity sums its couplings to the others by the heat flux, and we gave that sum's delta function a Gaussian's standard deviation of 0.35 meV, which is four spacings of the lower half of the modes. The modes have Bose–Einstein statistics, and the structure is frozen at every temperature. Anharmonicity, the long free paths of sound waves, any electrons' heat and a film's interfaces are left out.", "known_error": "It usually reads low, and it failed its check on changes. For about 35 chalcogenide glasses and films at room temperature, it gave a median of about 0.75 of the measured value, and 0.6 to 1.15 for eight in ten. Most bulk selenides read about 0.7, as did Ge₂Sb₂Te₅, the best-measured film, while one laboratory's films and two Te-rich glasses mostly read high. It followed the changes among bulk Ge–Ga–Se glasses, but among like tellurides it did worse than assuming none. Other temperatures are unchecked, and many such glasses soften or crystallise below 600 K.", "at_300_k_w_per_m_k": 0.115, "along_x_y_and_z_at_300_k_w_per_m_k": [0.0987, 0.116, 0.131], "by_temperature_w_per_m_k": {"100 K": 0.107, "150 K": 0.111, "200 K": 0.113, "250 K": 0.114, "300 K": 0.115, "400 K": 0.116, "500 K": 0.116, "600 K": 0.117}}, "run_times": ["r²SCAN+rVV10 relaxation, perturbation theory and Allen–Feldman sums in our DFT code (100 atoms): 2,524 s on 16 vCPUs (AMD EPYC)."]}